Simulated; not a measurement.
{"property": "core-level binding energies and their shifts (XPS)", "surface": "bare amorphous InGaZnO₄", "species": "SiMe3Cl (chlorotrimethylsilane), adsorbed whole. Its Cl is bonded to 1 Zn of the surface.", "structure_from": "r²SCAN+rVV10 in our DFT code relaxed it, after a search with a learned potential. It's the lowest structure found in which the adsorbate stays whole, but the search also met a lower product of a reaction. In that functional it lies at -1.19 eV from the clean slab and the free adsorbate.", "series": ["Core levels after adsorption of trimethylsilyl compounds, Me3SiX, on bare amorphous InGaZnO₄, changing the group X", "Core levels after adsorption of the methylchlorosilanes on bare amorphous InGaZnO₄, changing the number of Cl"], "slab": "The slab was cut from a glass that the learned potential PET-MAD-S 1.6 quenched from the melt, and that r²SCAN+rVV10 relaxed to zero stress. Its lower part is held, and carries three split water molecules. That potential placed the water, and annealed the slab, and r²SCAN+rVV10 then chose among several forms. Here its cell has 51 O, 12 Zn, 12 In, 12 Ga, 15 H, Si, 3 C and Cl in all, on 1.16 nm², which makes 0.86 of the added species per nm². This is one patch of 1.2 nm² of one glass, whose sites differ from each other and from other patches'.", "definition": "A binding energy is the energy that takes one electron out of that atom's core shell, with the other electrons relaxed and the nuclei held, as in the main line of an X-ray photoelectron spectrum (XPS). It counts from the clean face's vacuum level, with the substrate's own lines held where they are on the clean face, as spectra are aligned in practice. A measured spectrum counts from the sample's Fermi level, and so lies several eV lower, so it's the distances between the lines here, the substrate's included, that compare with one. A shift is this line less the other, so that a positive one is a higher binding energy. Its initial-state part is the change in the depth of the shell's Kohn–Sham level without a hole, and its final-state part is the rest, which is negative where the hole is better screened. Satellites, multiplets and vibrations are left out.", "method": "Plane-wave PAW DFT in VASP 6.6.1, in r²SCAN, HSE06 and PBEsol, all on that one structure, with a cutoff of 450 eV, real-space projectors, Gaussian smearing of 0.05 eV, the Γ point, and the Coulomb kernel cut off across the vacuum. The PAW files are O, Zn, In_d, Ga_d, H, Si_GW, C and Cl_GW. Each energy is the difference of two self-consistent total energies, with and without the hole (ΔSCF). The hole is spherical and has no spin, and the rest of the core is frozen. The runs have no spin. The electron leaves the slab. Our own classical correction turns the thin slab, with a hole in every cell, into a thick solid with one hole. It treats the hole as a charge in a layered dielectric (after Komsa and Pasquarello, Phys. Rev. Lett. 110, 095505, 2013), whose permittivity is the slab's own answer to a field in r²SCAN. With a hole the bands' fillings are held, with few or no empty bands, so VASP's warnings of too few bands and of their order are expected. The energy is minimised until a step gains under 3 meV, or for at most 16 steps (twice, if those still gain over 30), in PBEsol from the ground state's orbitals, and then in each other functional from the last one's. That aims at the state which grows out of the ground state, though where the hole pulls an empty level down, electrons can drift into it. Charges are Bader's, from critic2, and count the hole's own. They're only a rough guide to a shift, since a hole makes its atom's basin swell, and the border between two atoms of one element moves easily. So a species' gain of Bader electrons overstates what the hole draws from the slab, most of all where its atom is bonded to the surface. A bond here is a distance within about 0.4 Å of the sum of two covalent radii.", "scale": "The calculation gives only differences, so each functional is made to match one measured line of each element, which no shift depends on: Si 2p3/2 at 107.1 eV in SiH4 gas (our estimate from the 107.3 eV that Ozaki et al., 2016 give for Si 2p, which we take for the doublet's centre); Cl 2p3/2 at 207.39 eV in HCl gas (as given by Beach, 1985); C 1s at 290.84 eV in CH4 gas (as given by Wang and Chong, 2025); Zn 2p3/2 at 1021.8 eV from the Fermi level in zinc (as given by the X-Ray Data Booklet), with HSE06 made to match r²SCAN on ZnMe2 gas instead; Ga 2p3/2 at 1116.4 eV from the Fermi level in gallium (as given by the X-Ray Data Booklet), with HSE06 made to match r²SCAN on GaMe3 gas instead; In 3d5/2 at 443.9 eV from the Fermi level in indium (as given by the X-Ray Data Booklet), with HSE06 made to match r²SCAN on InMe3 gas instead; O 1s at 539.9 eV in H2O gas (as given by Ozaki et al., 2016). ", "known_errors": "Our lab check was on OH, water and small molecules on oxides, half of them on TiO₂. r²SCAN missed 14 measured shifts between two lines of one element in one sample by 0.30 eV on average, or 11% of their mean size (HSE06 by 0.31 eV and PBEsol by 0.29 eV), and by 1.1 at most, and had the right sign in 14 of the 14 of 0.2 eV or more. It missed 4 distances between lines of unlike elements by 0.34 eV on average, or 0.16% (HSE06 by 0.26 eV and PBEsol by 0.53 eV), and by 0.5 at most. That met our own marks. It had no case like this one, with such a species on this sort of substrate, so these values' errors may be larger. The scale of Zn, Ga and In is set in a metallic crystal, and carries over to other materials less well. On such scales r²SCAN's binding energies of gases were off from measurements by -0.1 to +0.1 eV for Sn, -1.2 to -0.3 eV for Ti, -1.1 to -0.3 eV for Cr, +0.3 to +0.4 eV for Fe and +0.2 to +0.9 eV for Co (at most 0.3%), and no other element was tested. A distance between such a line and another element's has that error too, and shifts between like compounds should be surer. On the molecules by which we chose the PAW files, r²SCAN's shifts differed on average from those of all-electron PySCF, whose whole core relaxes, by 0.18 eV for Si (7%; 6 molecules; 0.11 eV in the final-state part alone), 0.09 eV for Cl (3%; 7 molecules; 0.03 eV in the final-state part alone), 0.05 eV for C (1%; 10 molecules; 0.03 eV in the final-state part alone), 0.14 eV for Zn (6%; 3 molecules; 0.29 eV in the final-state part alone), 0.04 eV for Ga (2%; 4 molecules; 0.29 eV in the final-state part alone), 0.04 eV for In (2%; 3 molecules; 0.08 eV in the final-state part alone) and 0.03 eV for O (2%; 8 molecules; 0.05 eV in the final-state part alone). In tests on a few insulators and semiconductors, a line moved by 0.03 eV on average and 0.16 at most with the holes twice as far apart, at the same coverage (21 holes, in PBEsol); by 0.03 eV on average and 0.10 at most with a thicker slab (9 holes, in PBEsol); by 0.01 eV on average and 0.08 at most with a finer k-mesh (15 holes, in PBEsol); by 0.03 eV on average and 0.13 at most with a cutoff of 600 eV and exact projectors (9 holes, in r²SCAN). Between our thin slabs of one compound, the distance of the substrate's own lines from each other varies by up to about 0.4 eV (0.7 in SrTiO₃). No shift of a surface species from a free molecule was checked against measurements, and such a one also has the error of the face's vacuum level. The lines are for this coverage, and include the field of the species in the other cells. In three PBEsol tests outside metals, a quarter of the coverage moved a line by 0.14 to 0.37 eV, or 14 to 27% of the species' change to the vacuum level. A line also depends on its structure: bonds 0.02 Å shorter moved one molecule's Hf 4f by 0.22 eV.", "substrate": {"about": "Its own lines are of a hole on one atom near the clean slab's middle, which is only 5 Å under its outermost atoms, moved by their initial-state shifts to the mean of that element's atoms there.", "binding_energy_eV": {"In 3d5/2": {"r²SCAN": 450.38, "HSE06": 450.5, "PBEsol": 450.19}, "Ga 2p3/2": {"r²SCAN": 1123.01, "HSE06": 1123.15, "PBEsol": 1122.76}, "Zn 2p3/2": {"r²SCAN": 1027.16, "HSE06": 1027.3, "PBEsol": 1027.0}, "O 1s": {"r²SCAN": 536.04, "HSE06": 536.05, "PBEsol": 536.09}}, "standard_deviation_of_those_atoms'_levels_in_r²SCAN_eV": {"In": 0.25, "Ga": 0.2, "Zn": 0.23, "O": 0.27}, "electronic_permittivity_in_the_slab's_middle_in_r²SCAN": 4.2, "change_of_the_vacuum_level_from_the_clean_face's_in_r²SCAN_eV": -1.12}, "lines": [{"line": "Si 2p3/2", "atom": "Si1", "which_is": "Si in SiMe3Cl, bonded to 3 C and Cl", "atoms_like_it_with_itself": 1, "bond_lengths_ang": {"C": [1.85, 1.85, 1.85], "Cl": [2.17]}, "height_over_the_clean_face's_outermost_heavy_atom_ang": 1.6, "binding_energy_eV": {"r²SCAN": 107.48, "HSE06": 107.57, "PBEsol": 107.35}, "shifts": [{"from": "free SiMe3Cl's Si bonded to 3 C and Cl", "eV": {"r²SCAN": 0.56, "HSE06": 0.62, "PBEsol": 0.45}, "initial-state_part_in_r²SCAN_eV": 1.54, "final-state_part_in_r²SCAN_eV": -0.98}], "in_r²SCAN": {"bader_charge_without_and_with_the_hole_e": [2.78, 1.8], "species'_gain_of_bader_electrons_with_the_hole": 0.1, "correction_for_the_hole's_images_already_included_eV": 3.15}}, {"line": "Cl 2p3/2", "atom": "Cl2", "which_is": "Cl in SiMe3Cl, bonded to Si, and to Zn of the surface", "atoms_like_it_with_itself": 1, "bond_lengths_ang": {"Si": [2.17], "surface Zn": [2.39]}, "height_over_the_clean_face's_outermost_heavy_atom_ang": 0.6, "binding_energy_eV": {"r²SCAN": 206.2, "HSE06": 206.24, "PBEsol": 206.06}, "shifts": [{"from": "free SiMe3Cl's Cl bonded to Si", "eV": {"r²SCAN": 0.88, "HSE06": 0.94, "PBEsol": 0.74}, "initial-state_part_in_r²SCAN_eV": 2.28, "final-state_part_in_r²SCAN_eV": -1.4}], "in_r²SCAN": {"bader_charge_without_and_with_the_hole_e": [-0.72, -0.01], "species'_gain_of_bader_electrons_with_the_hole": 0.15, "correction_for_the_hole's_images_already_included_eV": 3.0}}, {"line": "C 1s", "atom": "C3", "which_is": "C in SiMe3Cl, bonded to 3 H and Si", "atoms_like_it_with_itself": 3, "bond_lengths_ang": {"H": [1.09, 1.09, 1.09], "Si": [1.85]}, "height_over_the_clean_face's_outermost_heavy_atom_ang": 1.3, "binding_energy_eV": {"r²SCAN": 290.2, "HSE06": 290.28, "PBEsol": 290.16}, "shifts": [{"from": "free SiMe3Cl's C bonded to 3 H and Si", "eV": {"r²SCAN": 0.06, "HSE06": 0.11, "PBEsol": -0.04}, "initial-state_part_in_r²SCAN_eV": 1.1, "final-state_part_in_r²SCAN_eV": -1.04}], "in_r²SCAN": {"bader_charge_without_and_with_the_hole_e": [-0.81, -1.45], "species'_gain_of_bader_electrons_with_the_hole": 0.08, "range_of_the_like_atoms'_initial-state_shifts_from_this_one_eV": [-0.03, 0.27], "correction_for_the_hole's_images_already_included_eV": 3.1}}, {"line": "Zn 2p3/2", "atom": "Zn4", "which_is": "surface Zn bonded to 3 O, and to Cl of the species", "atoms_like_it_with_itself": 1, "bond_lengths_ang": {"O": [1.89, 1.94, 2.0], "species Cl": [2.39]}, "height_over_the_clean_face's_outermost_heavy_atom_ang": -1.7, "binding_energy_eV": {"r²SCAN": 1027.66, "HSE06": 1027.8, "PBEsol": 1027.49}, "shifts": [{"from": "the substrate's own line", "eV": {"r²SCAN": 0.5, "HSE06": 0.51, "PBEsol": 0.5}, "initial-state_part_in_r²SCAN_eV": 0.48, "final-state_part_in_r²SCAN_eV": 0.02}], "in_r²SCAN": {"bader_charge_without_and_with_the_hole_e": [1.27, 1.85], "correction_for_the_hole's_images_already_included_eV": 2.71}}], "agreement_of_the_functionals": {"shifts_whose_sign_they_agree_on": 3, "shifts_whose_sign_they_disagree_on": 0, "other_shifts_within_0.1_eV_of_zero_in_one_or_more": 1, "their_mean_span": "0.13 eV, or 27% of the shifts' mean size"}, "clean_face's_top_atoms'_binding_energies_in_r²SCAN_eV": ["Zn bonded to 3 O, 3.0 Å deep: 1027.48", "Zn bonded to 3 O, 1.9 Å deep: 1028.13"], "structure": {"about": "In Å, with z along the outward normal. The atoms with lines are numbered, and the rest of the species and the slab's nearest atoms follow.", "cell_ang": [[10.829, 0.0, 0.0], [0.318, 10.751, 0.0], [0.0, 0.0, 26.0]], "atoms": ["Si1 0.00 0.00 0.00", "Cl2 1.52 -1.15 -1.04", "C3 -1.61 -0.84 -0.37", "Zn4 1.10 -0.66 -3.34", "H -2.37 -0.50 0.34", "H -1.95 -0.55 -1.37", "H -1.53 -1.92 -0.32", "C 0.10 1.72 -0.66", "H -0.32 2.42 0.08", "H 1.12 2.04 -0.89", "H -0.52 1.80 -1.56", "C 0.55 -0.16 1.76", "H 1.53 0.27 1.91", "H -0.16 0.36 2.41", "H 0.58 -1.21 2.08", "O 1.42 1.18 -3.64", "O -0.79 -0.88 -3.74", "O 2.42 -1.93 -4.13", "O -0.89 -3.68 -1.99", "O 3.35 3.07 -1.63", "O -1.41 2.13 -4.03", "Ga 0.33 2.63 -3.98", "Ga -1.22 -2.63 -3.45", "O 0.91 4.19 -3.15", "Ga 1.95 -2.26 -5.90", "In 2.70 1.26 -5.36", "O 2.04 -0.48 -6.46", "O 0.09 -3.69 -4.42", "Ga 2.80 4.28 -2.82", "Zn 4.43 -1.11 -3.98", "In -1.54 0.40 -5.30", "O 4.25 0.73 -3.96"]}, "run_times": ["the ground state of a slab in VASP, in PBEsol and then r²SCAN and then HSE06, with its answer to a field (107 atoms): 3,235 s on 16 vCPUs (AMD EPYC).", "a core hole of a slab in VASP, in PBEsol and then r²SCAN and then HSE06, 4 runs (107 atoms): 728 to 1,192 s each on 16 vCPUs (AMD EPYC, Intel Xeon)."]}